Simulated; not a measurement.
{"formula": "Sr2Ir3Ge", "space_group": "R-3m", "property": "plasma frequency and Fermi velocity", "method": {"name": "r²SCAN", "program": "The DFT code and BoltzTraP2 26.3.1", "known_error": "In our tests on 28 metals, its plasma frequencies missed the measured ones by 13% in the median and were mostly too high, most of all in the magnets Fe and FeSn, at 1.7 and 2.6 times the measured."}, "notes": ["BoltzTraP2 interpolated the bands from 518 irreducible k-points. The sums over the Fermi surface are at 300 K, without spin–orbit coupling. The plasma frequency is Drude's, unscreened. All electrons are taken to have one mean free path λ, which isn't calculated. Correlations that make electrons heavier are left out."], "caution": "The crystal's structure or ground state is in some doubt; see the notes after the results.", "values": {"plasma_frequency_eV": 3.78, "rms_fermi_velocity_1e5_m_per_s": 4.48, "resistivity_times_mean_free_path_1e-16_ohm_m2": 16.7, "lowest_plasma_frequency_eV": 3.72, "highest_plasma_frequency_eV": 3.91, "resistivity_times_mean_free_path_along_best_axis_1e-16_ohm_m2": 16.7, "resistivity_times_mean_free_path_along_worst_axis_1e-16_ohm_m2": 16.7}, "structure": {"cell": {"a": 5.624, "c": 12.522}, "sites": [["Sr", "6c", 0, 0, 0.3756], ["Ir", "9d", 0.5, 0, 0.5], ["Ge", "3a", 0, 0, 0]], "relaxed_in": "r²SCAN", "starting_structure": "a calculated one from the Alexandria database"}, "ground_state": {"method": "r²SCAN", "program": "dft", "energy_above_hull_meV_per_atom": 115, "magnetic_order": "none"}, "notes_on_the_results": {"notes": ["The plasma frequency is 3.72 eV in the ab plane and 3.91 along c, with a root mean square of 3.78. On their own k-mesh, these sums have 0.52 states per eV and atom at the Fermi level.", "The remaining notes are on the crystal's structure and ground state.", "Spin–orbit coupling takes the ground state's density of states at the Fermi level from 0.53 to 0.83 per eV per atom. So large a change may come from a sharp peak, and is then unreliable."]}, "run_times": {"this_property": ["r²SCAN single point with band energies, 2 runs (6 atoms, 500 k-points): 25 s (bands at 77 k-points) and 29 s (bands at 231 k-points) on 4 vCPUs (Intel Xeon).", "r²SCAN single point with band energies, 3 runs (6 atoms, 500 k-points): from 7 s (bands at 518 k-points) to 12 s (bands at 320 k-points) on 16 vCPUs (Intel Xeon), summing to 30 s.", "BoltzTraP2, band interpolation and Boltzmann transport, 3 runs (6 atoms): from 4 s (5 bands, 77 irreducible k-points) to 6 s (5 bands, 518 irreducible k-points) on 4 vCPUs (Intel Xeon), summing to 15 s.", "Together these used 13 vCPU-minutes."]}}